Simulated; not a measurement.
{"formula": "BaO", "space_group": "Fm-3m", "property": "relaxed structure and ground state", "method": {"name": "SCAN", "program": "VASP 6.6.1", "in_general": "The crystal is relaxed with density functional theory in VASP, a plane-wave PAW code, using SCAN, a meta-GGA functional, with spin. DFT starts from a learned potential's guess (PET-MAD or PET-OMat) where that lies near the starting structure, and from the starting structure too where the guess goes far. A few collinear magnetic orders are tried wherever a moment survives, and the relaxation keeps the starting symmetry unless such an order lowers it. All this is at 0 K, for perfectly ordered crystals, without zero-point energy, spin–orbit coupling, a Hubbard U or long-range dispersion forces. VASP gives the energies, forces and stresses, and our own optimiser moves the atoms and the cell, with the stress corrected for the finite cutoff."}, "structure": {"cell": {"a": 5.537}, "sites": [["Ba", "4a", 0, 0, 0], ["O", "4b", 0.5, 0.5, 0.5]], "relaxed_in": "SCAN", "starting_structure": "a measured one from the Crystallography Open Database", "before_relaxation": {"space_group": "Fm-3m", "cell": {"a": 5.523}, "sites": [["Ba", "4a", 0, 0, 0], ["O", "4b", 0.5, 0.5, 0.5]]}}, "values": {"volume_Å3_per_atom": 21.21, "density_g_per_cm3": 6.0, "formation_energy_eV_per_atom": -2.788, "band_gap_eV": 2.35, "least_direct_gap_eV": 2.35, "magnetic_order": "none"}, "measured": ["Measured at an unlisted temperature: a = 5.523 Å (Wyckoff, Crystal Structures, volume 1, 1963; COD 9008599). That cell is probably in the old kX units, and so may be 0.2% too short. The relaxed volume is 0.8% larger."], "notes_on_the_results": {"notes": ["Relaxed BaO: space group Fm-3m, 2 atoms in the primitive cell, 21.21 Å³ per atom, 6.00 g/cm³", "Neighbours: Ba has 6 O at 2.77 Å [BaO₆ octahedron]. O has 6 Ba at 2.77 Å. The shortest Ba–Ba distance is 3.91 Å.", "Formation energy: −2.788 eV per atom, from bcc Ba (space group Im-3m) and O₂ molecules.", "Magnetism: no moments survive from a start with parallel spins.", "Band gap (SCAN): 2.35 eV, direct, at X."]}, "run_times": {"this_calculation": ["The learned potential PET-MAD, first guess at the structure, which DFT may not use (2 atoms): 9 s on 4 vCPUs (AMD EPYC).", "VASP, SCAN single point, 2 runs (2 atoms): 25 s (8×8×8 k-mesh) and 31 s (5×5×5 k-mesh, spin-polarised, light settings) on 4 vCPUs (AMD EPYC).", "The learned potential PET-OMat, finite-difference Hessian to precondition DFT's relaxation (2 atoms): 11 s on 4 vCPUs (AMD EPYC).", "VASP, SCAN relaxation (2 atoms, 5×5×5 k-mesh, 3 steps): 53 s on 4 vCPUs (AMD EPYC).", "VASP, SCAN single point with band energies (2 atoms, 6×6×6 k-mesh, bands at 91 k-points): 76 s on 4 vCPUs (AMD EPYC).", "Together these used 14 vCPU-minutes."]}}